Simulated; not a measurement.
{"formula": "ZnTaO3", "space_group": "P-1", "property": "band gap under pressure", "method": {"name": "r²SCAN, from cells of slightly less and more volume with the shape and atoms relaxed, at 0 K", "program": "dft", "known_error": "In our tests of r²SCAN on nine mostly stiff crystals without moments, the gap's dE/d ln V was on average 1.0 eV from the measured one and its dE/dP 7 meV per GPa, though a soft crystal's error per GPa can be many times that."}, "notes": ["The slopes leave out spin–orbit coupling, which can change them.", "The remaining notes are on the crystal's structure and ground state.", "The gap of an oxide of Zn, Cd, In or tetravalent Sn in r²SCAN is often half the real one."], "values": {"gap_slope_with_pressure_meV_per_GPa": -22.9, "gap_slope_with_log_volume_eV": 3.62, "least_direct_gap_slope_with_log_volume_eV": -1.49, "hydrostatic_bulk_modulus_GPa": 158}, "structure": {"cell": {"a": 3.841, "b": 3.895, "c": 9.362, "alpha": 89.49, "beta": 78.11, "gamma": 87.16}, "sites": [["Zn", "2i", 0.223, 0.2854, 0.0046], ["Ta", "2i", 0.3246, 0.9655, 0.3519], ["O", "2i", 0.2027, 0.0055, 0.5926], ["O", "2i", 0.3285, 0.4876, 0.3537], ["O", "2i", 0.4244, 0.9919, 0.1449]], "relaxed_in": "r²SCAN", "starting_structure": "a calculated one from the Alexandria database"}, "ground_state": {"method": "r²SCAN", "program": "dft", "energy_above_hull_meV_per_atom": 122, "band_gap_eV": 2.1, "band_gap_with_spin_orbit_eV": 2.09, "magnetic_order": "none"}, "notes_on_the_results": {"notes": ["With 2% less and more volume (steps of 0.02 in ln V), and the shape and atoms relaxed, the pressure changes by +3.36 and −2.96 GPa, which is a bulk modulus of 158 GPa. Each 1% of volume changes a by 0.32%, b by 0.36% and c by 0.34%, and the angles too.", "The r²SCAN gap changes by −69 meV when squeezed and by +75 meV when stretched, so dE/d ln V is 3.62 eV and dE/dP is −22.9 meV per GPa.", "The least direct gap changes by +29 meV when squeezed and by −31 meV when stretched, so its dE/d ln V is −1.49 eV and its dE/dP is 9.4 meV per GPa."]}, "run_times": {"this_property": ["r²SCAN relaxation in a fixed cell, 11 runs (10 atoms, 288 k-points): from 14 s (2 steps) to 25 s (6 steps) on 16 vCPUs (AMD EPYC), summing to 3.5 min.", "r²SCAN single point with band energies, 3 runs (10 atoms, bands at 107 k-points): from 14 s (60 k-points) to 15 s (72 k-points) on 4 vCPUs (AMD EPYC), summing to 44 s.", "Together these used 59 vCPU-minutes."]}}